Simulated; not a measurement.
{"formula": "Na3NpSn2Te6", "space_group": "C2/m", "property": "Mössbauer parameters", "of": {"nucleus": "237Np"}, "method": {"name": "r²SCAN+rVV10", "program": "dft", "known_error": "In our tests its isomer shifts missed 6 measured ones by 6 mm/s on average, of a range of 92."}, "notes": ["The parameters are for atoms at rest. They are calculated with harder PAW data than usual. Velocities are for the γ ray of 59.54 keV. The coupling is eQVzz, for the ground level's tabulated quadrupole moment Q of +3886 mb (Stone, IAEA, INDC(NDS)-0833, 2021).", "The isomer shift is against NpAl₂, from the density at the nucleus by a straight line that is fitted to the measured shifts of 6 sites. So few sites, of which only one is in a metal, make the known error itself unsure. The one of Np(VI) was missed by 16 mm/s when it was left out of the fit. We haven't compared this nucleus's calculated couplings with measured ones.", "Spin–orbit coupling is left out, which can move the gradients at and beside Np, Sn and Te. In our tests it moved some heavy elements' by next to nothing, and Bi's in Bi₂Se₃ by over half.", "The gradients are those of the magnetic state, whose order, uneven filling of the orbitals or slight distortion can give a site a gradient or an asymmetry that the structure's symmetry forbids.", "The remaining notes are on the crystal's structure and ground state.", "A partly filled 5f shell has several states in r²SCAN, and a calculation can end in one that is up to 0.1 eV per atom above the lowest, with another gap and another ranking of the magnetic orders. In our tests, r²SCAN's volumes for metals with moments on uranium, plutonium or americium ran from 6% too small to 15% too large.", "The ground state's moments on neptunium are the spins alone, without the orbital moments that spin–orbit coupling brings. The real moments on neptunium, and their order, may be quite different, and in many such metals they vanish.", "DFT can miss strong correlation in the 5f bands of neptunium, so the real states at the Fermi level may be quite different.", "r²SCAN+rVV10 can give a metal moments that are too large, or that the real one lacks, and can choose the wrong order."], "structure": {"cell": {"a": 7.723, "b": 13.339, "c": 7.767, "beta": 109.27}, "sites": [["Na", "2a", 0, 0, 0], ["Na", "4g", 0, 0.3281, 0], ["Np", "2d", 0, 0.5, 0.5], ["Sn", "4h", 0, 0.1654, 0.5], ["Te", "4i", 0.2521, 0, 0.7357], ["Te", "8j", 0.2411, 0.3363, 0.734]], "relaxed_in": "r²SCAN+rVV10", "starting_structure": "a calculated one from the Alexandria database"}, "values": {"sites": {"Np": {"isomer_shift_mm_per_s": 3, "quadrupole_coupling_mm_per_s": null}}}, "ground_state": {"method": "r²SCAN+rVV10", "program": "dft", "energy_above_hull_meV_per_atom": 22, "magnetic_order": "antiferromagnetic"}, "notes_on_the_results": {"notes": ["At Np the calculation gives a quadrupole coupling eQVzz of +6.64 mm/s, from Vzz = +3.40 at 52° to its shortest bond (to Te) and η = 0.11, with Vzz in 10²¹ V/m².", "No quadrupole coupling is given as a value, since the f shell may be partly filled, and this calculation can't be relied on for which of its orbitals are filled.", "No hyperfine field is given, since at Np it usually comes mostly from the 5f electrons' orbital moment, which needs spin–orbit coupling."]}, "run_times": {"this_property": ["r²SCAN+rVV10 single point with electric field gradients, 2 runs (24 atoms, spin-polarised, 800 eV cutoff): 5.5 min (147 k-points) and 20 min (320 k-points) on 32 vCPUs (Intel Xeon)."]}}